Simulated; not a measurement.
{"formula": "Y6P5S", "space_group": "C2/m", "property": "plasma frequency and Fermi velocity", "method": {"name": "r²SCAN", "program": "The DFT code and BoltzTraP2 26.3.1", "known_error": "In our tests on 28 metals, its plasma frequencies missed the measured ones by 13% in the median and were mostly too high, most of all in the magnets Fe and FeSn, at 1.7 and 2.6 times the measured."}, "notes": ["BoltzTraP2 interpolated the bands from 595 irreducible k-points. The sums over the Fermi surface are at 300 K, without spin–orbit coupling. The plasma frequency is Drude's, unscreened. All electrons are taken to have one mean free path λ, which isn't calculated. Correlations that make electrons heavier are left out."], "values": {"plasma_frequency_eV": 3.43, "rms_fermi_velocity_1e5_m_per_s": 7.96, "resistivity_times_mean_free_path_1e-16_ohm_m2": 33.7, "lowest_plasma_frequency_eV": 3.36, "highest_plasma_frequency_eV": 3.53, "resistivity_times_mean_free_path_along_best_axis_1e-16_ohm_m2": 31.7, "resistivity_times_mean_free_path_along_worst_axis_1e-16_ohm_m2": 34.8}, "structure": {"cell": {"a": 6.927, "b": 11.998, "c": 6.93, "beta": 109.44}, "sites": [["Y", "4i", 0.247, 0, 0.7528], ["Y", "8j", 0.2472, 0.1687, 0.2476], ["P", "2a", 0, 0, 0], ["P", "4g", 0, 0.3345, 0], ["P", "4h", 0, 0.1669, 0.5], ["S", "2d", 0, 0.5, 0.5]], "relaxed_in": "r²SCAN", "starting_structure": "a calculated one from the Alexandria database"}, "ground_state": {"method": "r²SCAN", "program": "dft", "energy_above_hull_meV_per_atom": 0, "magnetic_order": "none"}, "notes_on_the_results": {"notes": ["The plasma frequency is 3.53 eV at 12° from the normal to the bc plane, 3.39 at 12° from c and 3.36 along b, with a root mean square of 3.43. On their own k-mesh, these sums have 0.16 states per eV and atom at the Fermi level.", "The resistivity times λ is 31.7 × 10⁻¹⁶ Ω m² at 7° from the normal to the bc plane and 34.8 across that direction, with a harmonic mean of 33.7."]}, "run_times": {"this_property": ["r²SCAN single point with band energies, 5 runs (12 atoms, 192 k-points): from 8 s (bands at 251 k-points) to 21 s (bands at 595 k-points) on 16 vCPUs (AMD EPYC), summing to 70 s.", "BoltzTraP2, band interpolation and Boltzmann transport, 3 runs (12 atoms, 3 bands): from 4 s (94 irreducible k-points) to 4 s (595 irreducible k-points) on 4 vCPUs (AMD EPYC), summing to 12 s.", "Together these used 19 vCPU-minutes."]}}